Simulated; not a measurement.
{"formula": "K2SnGeCl6", "space_group": "R3", "property": "Mössbauer parameters", "of": {"nucleus": "119Sn"}, "method": {"name": "r²SCAN+rVV10", "program": "dft", "known_error": "In our tests its isomer shifts missed 27 measured ones by 0.12 mm/s on average, and its splittings were typically a quarter off, and too large for tin(II)."}, "notes": ["The parameters are for atoms at rest. Velocities are for the γ ray of 23.87 keV. The splitting has the sign of eQVzz, for the excited level's tabulated quadrupole moment Q of −132 mb (Stone, IAEA, INDC(NDS)-0833, 2021).", "The isomer shift is against CaSnO₃ or SnO₂, from the density at the nucleus by a straight line that is fitted to the measured shifts of 27 sites. How well it ranks similar crystals hasn't been tested.", "Spin–orbit coupling is left out, which can move the gradients at and beside Sn. In our tests it moved some heavy elements' by next to nothing, and Bi's in Bi₂Se₃ by over half.", "The remaining notes are on the crystal's structure and ground state.", "The gap of a halide in r²SCAN+rVV10 is typically 25 to 35% too narrow, by our tests.", "With spin–orbit coupling a gap in r²SCAN+rVV10 is usually too narrow, so it needn't be nearer the real one than the gap without."], "values": {"sites": {"Sn": {"isomer_shift_mm_per_s": 3.8, "quadrupole_splitting_mm_per_s": 0.72, "Vzz_1e21_V_per_m2": -8.67, "asymmetry": 0, "Vzz_axis": "along c"}}}, "structure": {"cell": {"a": 7.369, "c": 19.952}, "sites": [["K", "3a", 0, 0, 0], ["K", "3a", 0, 0, 0.5005], ["Sn", "3a", 0, 0, 0.7054], ["Ge", "3a", 0, 0, 0.2082], ["Cl", "9b", 0.0171, 0.6182, 0.4407], ["Cl", "9b", 0.0376, 0.4108, 0.9375]], "relaxed_in": "r²SCAN+rVV10", "starting_structure": "a calculated one from the Alexandria database"}, "ground_state": {"method": "r²SCAN+rVV10", "program": "dft", "energy_above_hull_meV_per_atom": 56, "magnetic_order": "none"}, "notes_on_the_results": {"notes": ["By Löwdin's projections, Sn's valence shell holds 1.86 s and 1.46 p electrons, of which the p orbital along the axis of Vzz holds 0.56 electrons, and the two across it 0.45 each on average. These counts move charge from anions to cations, so they compare only between sites with like neighbours, and to about 0.03 electron. In our tests an imbalance of under 0.2 electron followed the gradient poorly. In a few test crystals an s electron was worth about +3.6 mm/s of shift, and a p electron −0.4."]}, "run_times": {"this_property": ["r²SCAN+rVV10 single point with electric field gradients (10 atoms, 5×5×5 k-mesh): 56 s on 4 vCPUs (Intel Xeon).", "r²SCAN+rVV10 single point (10 atoms, 5×5×5 k-mesh): 55 s on 4 vCPUs (Intel Xeon).", "Together these used 7.4 vCPU-minutes."]}}